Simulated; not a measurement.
{"formula": "Hg2(HF2)F4", "space_group": "C2/m", "property": "optical response and colour of a metal", "method": {"name": "r²SCAN", "program": "dft", "known_error": "In our tests on 21 metals, its reflectance near 633 nm missed the measured one by 4 percentage points in the median, but by 19 to 28 in copper, TiN and AuAl₂, and in an earlier test by 38 in VN."}, "notes": ["The spectrum is that of independent particles, without local fields or spin–orbit coupling. The free electrons' damping isn't calculated, but taken as 0.1 eV. The transitions between bands are smeared by 0.1 eV, and their lifetimes, which would smooth peaks and dips, are left out.", "A reflectance is a flat surface's at normal incidence, and the colour is that of its mirror reflection in daylight. They and ε are means over polarisations. The film is free-standing and has that mean ε, and the sunlight is AM1.5G. The sphere is far smaller than the wavelength, and a value for a range is a mean over photon energy.", "Local fields would change ε most for light polarised perpendicular to its layers.", "The lowest plasmon is taken as the first energy at which ε₁ rises through zero with an ε₂ under 2, or under 5 if that zero is sharp. The strongest peak of energy loss can lie far higher."], "caution": "The crystal's structure or ground state is in some doubt; see the notes after the results.", "structure": {"cell": {"a": 8.526, "b": 7.259, "c": 5.261, "beta": 115.32}, "sites": [["Hg", "4e", 0.25, 0.25, 0], ["H", "2c", 0, 0, 0.5], ["F", "4g", 0, 0.2421, 0], ["F", "4i", 0.143, 0, 0.6516], ["F", "4i", 0.3217, 0, 0.2342]], "relaxed_in": "r²SCAN", "starting_structure": "a calculated one from the Alexandria database"}, "values": {"unscreened_plasma_energy_of_free_electrons_eV": 2.38, "least_unscreened_plasma_energy_over_polarisations_eV": 0.23, "polarisation_of_plasmon_and_onset": "in the direction in which the crystal conducts best", "lowest_plasmon_eV": 2.43, "interband_onset_eV": 0.9, "width_of_clear_window_above_plasmon_eV": 2.0, "reflectance_percent": {"450 nm": 10, "550 nm": 23, "633 nm": 33, "650 nm": 33}, "permittivity_at_633_nm": {"ε1": 1.4, "ε2": 0.34}, "interband_ε2": {"0.5 eV": 0.0, "0.75 eV": 0.01, "1 eV": 0.83, "1.25 eV": 1.2, "1.5 eV": 0.66, "2 eV": 0.28, "3 eV": 1.3, "5 eV": 1.6}, "colour_CIELAB": {"L*": 55, "a*": 9, "b*": 30, "C*": 31}, "sunlight_absorbed_by_an_opaque_piece_percent": 72, "daylight_through_a_10_nm_film_percent": 94, "width_of_hyperbolic_range_eV": 1.97, "absorption_of_a_small_sphere_in_water_um2_per_um3": {"400 to 700 nm": 7.8, "700 to 1350 nm": 23}, "mean_interband_ε2_from_800_to_2500_nm": 0.59}, "ground_state": {"method": "r²SCAN", "program": "dft", "energy_above_hull_meV_per_atom": 61, "magnetic_order": "none"}, "notes_on_the_results": {"notes": ["The free electrons' plasma energy is 2.38 eV (3.8 along a, 1.6 along b and 0.2 perpendicular to the ab plane). The plasmon is given for light polarised in the direction in which the crystal conducts best. With the transitions between bands, the lowest plasmon lies at 2.43 eV, where that polarisation's ε₁ rises through zero and ε₂, with the free electrons' part, is 0.34.", "Up to 8 eV, the mean ε₂ of the transitions between bands has local peaks of 1.2 at 1.2 eV, 1.7 at 2.8 eV, 1.8 at 5.3 eV and 1.3 at 6.9 eV. For light polarised in the direction in which the crystal conducts best, the ε₂ of the transitions between bands first reaches 1 at 0.90 eV. It stays under 1 from the plasmon up to 4.42 eV, which is a clear window of 2.00 eV.", "At 633 nm, by axis, ε is −1.5 + 0.27i along a, 2.7 + 0.48i perpendicular to the ab plane and 3.0 + 0.28i along b. Depending on the polarisation, the reflectance runs from 6 to 84%, a contrast of 78 points.", "Between 0.5 and 5 eV, a small sphere of it in water absorbs with its most prominent peak at 1.68 eV, where its cross-section for each volume is 112 μm² per μm³ and ε is −3.4 + 0.52i for the polarisation that absorbs most. The sphere's plasmon needs ε₁ near −3.5 and a small ε₂.", "From 0.3 eV, the lowest energy that is looked at, to 2.27 eV the crystal is hyperbolic: ε₁ is negative for one polarisation and positive for another, and in both larger in size than ε₂. The loss matters least at 1.80 eV, where ε is −2.5 + 0.33i along a and 2.9 + 0.28i perpendicular to the ab plane. Its upper end is set by the negative ε₁, and just beyond it ε is −0.30 + 0.31i at 3° from a.", "The remaining notes are on the crystal's structure and ground state.", "By the formula's charges, there are holes on its Hg or its anions, which r²SCAN may spread too far. So the real crystal may have moments or a gap, as most other salts with such holes do in our calculations."]}, "run_times": {"this_property": ["r²SCAN single point with independent-particle optics (9 atoms, 384 k-points, 96-point k-mesh for the optics, 87 bands, k·p interpolation between the k-points): 71 s on 4 vCPUs (Intel Xeon)."]}}